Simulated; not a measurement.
{"subject": "Diffusion of one Pt adatom on monolayer WS₂ under 3% of biaxial tension", "series": ["Adatoms on monolayer WS₂ under 3% of biaxial tension, in which the adatom changes", "Pt adatoms on monolayer WS₂, under strain, in which the biaxial strain changes"], "substrate": "The cell has W₁₆S₃₂ and one adatom, in 13.06 × 13.06 Å at 60°, and is 18.6 Å high. The sheet is free-standing, with no atom held, and its unstrained r²SCAN+rVV10 lattice constant is 3.170 Å. The clean slab was relaxed in each semilocal method, also from one random shake, which found nothing lower by over 0.02 eV.", "method": {"r²SCAN+rVV10": "Plane-wave PAW in our DFT code, with a cutoff of 570 eV (the middle of a smooth one), 2 × 2 k-points centred on Γ, Gaussian smearing of 0.01 eV extrapolated to zero, and a dipole correction. Spin is collinear, with a free moment. Each site and saddle is converged to 0.03 eV/Å on DFT's own forces, and each saddle's DFT curvature along its path is negative or nearly zero, unless a doubt says otherwise. Forces had an SCF tolerance of 1e-6 eV an atom, which is looser than the default. Each energy had the default, and the program's search for lower electronic states.", "rev-vdW-DF2": "Converged in the same way at its own lattice constant (+0.1%), with a cutoff of 420 eV. Its points began at r²SCAN+rVV10's, and it had no search of its own for other sites or paths.", "PBEsol": "Converged in the same way at its own lattice constant (-0.8%), with a cutoff of 420 eV. Its points began at r²SCAN+rVV10's, and it had no search of its own for other sites or paths.", "HSE06+D3(BJ)": "Single points on r²SCAN+rVV10's structures, at 420 eV, with the search for lower electronic states. D3 has its published weights, under which its coefficients can jump along a path, so the barriers are HSE06's without it. Only each route's highest saddle was repeated.", "search": "The learned potential PET-MAD-S v1.6.0, corrected to this case's 16 r²SCAN+rVV10 points, proposed the structures. From 6 unlike places it found 3 sites and traced 2 paths between sites. Exchange with the surface's atoms isn't covered. Every energy here is DFT's, but which sites a saddle joins, and the stability of each point in other directions, rest on that corrected potential.", "left_out": "The energies have no zero-point or thermal part, and no spin–orbit coupling. The cell is neutral, and the surface has no defects but those named."}, "known_errors": ["Against 87 measured barriers on flat faces, mostly of metals, r²SCAN+rVV10's median error is 26% (0.08 eV), more often too high than too low, which misses our mark of 20%. Between cases that share an adatom or a substrate and differ by over 0.1 eV, it has the right order in 169 of 186 pairs, with a mean error of 47% of the mean difference. The measurements have errors too, and those of different laboratories sometimes differ severalfold. Only 9 of them aren't on metals (Ge(001), Si(001), TiO2(110), graphene), and there the median error is 31% (0.09 eV), or 26% in PBEsol.", "Against 26 measured adsorption energies of metal atoms, nearly all on metals, r²SCAN+rVV10's median error is 26% (0.53 eV; always guessing the measured median gives 15%), and it binds too strongly in 21. That misses our mark of 10%.", "A harder search from other starts, begun on another potential, was made for 10 random cases of this sort. It changed 1 of 8 barriers by over 0.03 eV (+0.03 eV), and 1 more had a value in only one of the searches. Rearranged structures are only met by chance, and it met one over 0.1 eV below the usual search's lowest in none of those cases. In one its lowest site was 0.4 eV (15%) higher.", "In 5 random cases on sheets, a wider cell changed barriers by a mean of 0.01 eV (2% of their mean size) and at most 0.02 eV, and adsorption energies by a mean of 0.03 eV (1% of their mean size) and at most 0.08 eV. In 1 case the larger cell gave no barrier."], "meanings": "An adsorption energy is from the clean slab and the free atom, and is negative where the atom binds. A barrier for hopping is the highest saddle on the lowest route that was found from the adatom's lowest site to a copy of it, less that site's energy. A structure counts as rearranged, and not as a site, if an atom of the slab has left its place, or if the adatom lies over 2 Å below where it would touch the slab from above (by covalent radii).", "energies_eV": {"barrier for hopping, in the easiest direction": {"r²SCAN+rVV10": 0.714, "rev-vdW-DF2": 0.648, "PBEsol": 0.872, "HSE06": 0.611}, "adsorption energy": {"r²SCAN+rVV10": -3.01, "rev-vdW-DF2": -3.005, "PBEsol": -3.541, "HSE06+D3(BJ)": -2.917}}, "agreement_between_methods": ["The barrier for hopping spans 0.261 eV among these 4 methods, or 37% of their mean size.", "The adsorption energy spans 0.624 eV among these 4 methods, or 20% of their mean size.", "They agree on the sign of each energy that more than one of them gives."], "second_code": "r²SCAN+rVV10 single points in VASP, on our DFT code's structures in that functional, at 600 eV and with its own PAW datasets, put the barrier for hopping in the easiest direction at 0.700 eV. That is -0.014 eV (-2%) from our DFT code's, and VASP's largest force on a free atom is 0.06 eV/Å.", "rates_per_second": {"about": "At 25, 100, 250 and 400 °C, for crossing one copy of that saddle from the site that its barrier counts from, by transition-state theory with no tunnelling or recrossing. Every method takes r²SCAN+rVV10's prefactors, which treat the adatom alone, on a held slab, as a quantum harmonic oscillator. The prefactors haven't been checked against measurements, and an error of 0.1 eV in a barrier changes a rate 49-fold at 25 °C and 5.6-fold at 400 °C.", "hopping, in the easiest direction": {"prefactor": "5.3e12, 5.3e12, 5.3e12, 5.3e12 (from vibrations of 2.4, 2.4 and 4.1 THz at the site, and 0.9 and 4.8 THz across the saddle)", "r²SCAN+rVV10": "4.5e0, 1.2e3, 7.0e5, 2.4e7", "rev-vdW-DF2": "5.9e1, 9.4e3, 3.0e6, 7.4e7", "PBEsol": "9.7e-3, 8.8e0, 2.1e4, 1.6e6", "HSE06": "2.5e2, 3.0e4, 6.9e6, 1.4e8", "fastest_over_slowest": "2.6e4, 3.4e3, 3.3e2, 90"}}, "routes_in_r²SCAN+rVV10": {"barrier for hopping, in the easiest direction": "Routes of this height span the whole plane. On the corrected potential one of them has 2 moves, of 2.1 and 2.1 Å, and advances by (3.3, 0.0) Å."}, "sites_and_saddles_in_r²SCAN+rVV10": {"lowest site": {"place": "the site above W", "nearest_neighbours_A": "3 S at 2.31, 1 W at 2.67", "height_over_the_clean_slab's_outermost_atom_A": 1.18, "most_displaced_atom_of_the_slab": "S, by 0.15 Å", "adatom's_Bader_charge_e": 0.05, "adatom's_Hirshfeld_moment_muB": 0.0, "highest_filled_and_lowest_empty_level_at_the_sampled_k_points_from_the_vacuum_eV": {"r²SCAN+rVV10": [-5.42, -4.04], "HSE06+D3(BJ)": [-5.62, -3.85]}, "atoms_around_the_adatom_A": "Pt 0.00 0.00 0.00; S 1.75 1.01 -1.11; S 0.00 -2.02 -1.11; S -1.75 1.01 -1.11; W 0.00 0.00 -2.67; S 3.27 -1.89 -1.18; S 0.00 3.78 -1.18; S -3.28 -1.89 -1.18"}, "saddle of the hop": {"energy_over_the_lowest_site_eV": 0.714, "place": "0.6 Å from a bond's middle", "nearest_neighbours_A": "1 S at 2.11", "height_over_the_clean_slab's_outermost_atom_A": 1.74, "most_displaced_atom_of_the_slab": "S, by 0.06 Å", "adatom's_Bader_charge_e": -0.03, "adatom's_Hirshfeld_moment_muB": 0.0, "highest_filled_and_lowest_empty_level_at_the_sampled_k_points_from_the_vacuum_eV": {"r²SCAN+rVV10": [-5.36, -4.13], "HSE06+D3(BJ)": [-5.63, -3.9]}, "adatom's_rough_share_of_the_motion_along_the_path": 0.91, "atoms_around_the_adatom_A": "Pt 0.00 0.00 0.00; S 0.58 0.96 -1.79; S -1.05 -1.80 -1.71; S 2.21 -1.83 -1.75; S -2.70 0.98 -1.76; W -1.09 0.05 -3.31; W 2.22 0.04 -3.29"}, "other site 1": {"energy_over_the_lowest_site_eV": 0.429, "place": "the site above S", "nearest_neighbours_A": "1 S at 2.06", "height_over_the_clean_slab's_outermost_atom_A": 2.0, "most_displaced_atom_of_the_slab": "S, by 0.05 Å", "adatom's_Bader_charge_e": -0.13, "adatom's_Hirshfeld_moment_muB": 0.0, "highest_filled_and_lowest_empty_level_at_the_sampled_k_points_from_the_vacuum_eV": {"r²SCAN+rVV10": [-5.57, -4.04]}, "atoms_around_the_adatom_A": "Pt 0.00 0.00 0.00; S 0.00 0.00 -2.06; S 3.26 -0.01 -2.00; S 1.63 2.83 -2.00; S 1.63 -2.82 -2.00; S -1.63 2.83 -2.00; S -3.26 0.00 -2.00; S -1.64 -2.82 -2.00; W 1.66 -0.96 -3.55; W 0.00 1.91 -3.55; W -1.66 -0.96 -3.55"}}, "clean_surface": {"band_edges_on_a_Γ_centred_3x3_mesh_from_the_vacuum_eV": {"r²SCAN+rVV10": [-5.75, -4.52], "HSE06+D3(BJ)": [-5.95, -4.36]}, "the_same_at_the_k_points_of_the_adatom's_runs,_which_can_miss_the_edges": {"r²SCAN+rVV10": [-5.75, -4.23], "HSE06+D3(BJ)": [-5.95, -4.04]}}, "free_atom": {"moment_muB": {"r²SCAN+rVV10": 2.0, "rev-vdW-DF2": 2.0, "PBEsol": 2.0, "HSE06+D3(BJ)": 2.0}, "has_fractional_occupations_in": ["rev-vdW-DF2", "PBEsol"]}, "run_times": ["r²SCAN+rVV10 scan of a sheet's lattice constant in our DFT code (3 atoms): 13 s on 8 vCPUs (AMD EPYC).", "r²SCAN+rVV10 relaxation of a clean slab in our DFT code (48 atoms): 110 s on 16 vCPUs (AMD EPYC).", "search for sites and paths on the learned potential PET-MAD-S v1.6.0 (49 atoms): 272 s on 8 vCPUs (AMD EPYC).", "r²SCAN+rVV10 single points that steer the search in our DFT code, 4 runs (49 atoms): 11 to 20 s each on one H100.", "search for sites and paths on the learned potential PET-MAD-S v1.6.0, corrected to the DFT points so far, 2 runs (49 atoms): 277 to 396 s each on 8 vCPUs (AMD EPYC).", "r²SCAN+rVV10 points that settle a minimum, and its search for lower states, in our DFT code, 2 runs (49 atoms): 33 to 40 s each on one H100.", "r²SCAN+rVV10 points that settle a saddle, and its search for lower states, in our DFT code (49 atoms): 55 s on one H100.", "r²SCAN+rVV10 single point of a clean slab, with the search for lower states, in our DFT code (48 atoms): 16 s on one H100.", "r²SCAN+rVV10 states of a free atom in our DFT code (1 atoms): 323 s on 8 vCPUs (AMD EPYC).", "r²SCAN+rVV10 single point of a clean slab, for its band edges, in our DFT code (48 atoms): 8 s on one H100.", "r²SCAN+rVV10 single points for the adatom's vibrations in our DFT code, 2 runs (49 atoms): 20 to 26 s each on one H100.", "rev-vdW-DF2 scan of a sheet's lattice constant in our DFT code (3 atoms): 23 s on 8 vCPUs (AMD EPYC).", "rev-vdW-DF2 relaxation of a clean slab in our DFT code, 2 runs (48 atoms): 14 to 92 s each on 16 vCPUs (AMD EPYC, AMD EPYC 9755).", "rev-vdW-DF2 single point of a clean slab, with the search for lower states, in our DFT code (48 atoms): 46 s on 16 vCPUs (AMD EPYC).", "rev-vdW-DF2 states of a free atom in our DFT code (1 atoms): 41 s on 8 vCPUs (AMD EPYC).", "rev-vdW-DF2 points that settle a minimum, and its search for lower states, in our DFT code (49 atoms): 22 s on one H100.", "rev-vdW-DF2 points that settle a saddle, and its search for lower states, in our DFT code (49 atoms): 34 s on one H100.", "PBEsol scan of a sheet's lattice constant in our DFT code (3 atoms): 12 s on 8 vCPUs (AMD EPYC).", "PBEsol relaxation of a clean slab in our DFT code, 2 runs (48 atoms): 10 to 62 s each on 16 vCPUs (AMD EPYC, AMD EPYC 9755).", "PBEsol single point of a clean slab, with the search for lower states, in our DFT code (48 atoms): 61 s on 16 vCPUs (Intel Xeon).", "PBEsol states of a free atom in our DFT code (1 atoms): 16 s on 8 vCPUs (AMD EPYC).", "PBEsol points that settle a minimum, and its search for lower states, in our DFT code (49 atoms): 28 s on one H100.", "PBEsol points that settle a saddle, and its search for lower states, in our DFT code (49 atoms): 30 s on one H100.", "HSE06+D3(BJ) single point of a clean slab, with the search for lower states, in our DFT code (48 atoms): 33 s on one H100.", "HSE06+D3(BJ) states of a free atom in our DFT code (1 atoms): 63 s on 8 vCPUs (AMD EPYC).", "HSE06+D3(BJ) single point of a clean slab, for its band edges, in our DFT code (48 atoms): 16 s on one H100.", "HSE06+D3(BJ) single points, with the search for lower states, in our DFT code (49 atoms): 39 s on one H100."]}